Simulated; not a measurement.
{"formula": "Zr4AlGeC2", "space_group": "P-6m2", "property": "Bader charges", "method": {"name": "r²SCAN, with Bader's analysis of the density", "program": "our DFT code", "known_error": "In our tests on over 100 crystals, our DFT code's and VASP's mean charges of an element differed by 0.01 e in the median, and by about 0.3 e at most, in perchlorates, where our DFT code's match a calculation with all the electrons."}, "notes": ["Sites are numbered by element in the order of the structure's list, and are given only where an element's atoms differ by 0.05 e or more.", "A Bader charge is not an oxidation state: in a salt it's usually smaller, and in an alloy it also counts how the atoms share the space.", "Our own script averages the atoms' charges, and gives any maximum of the density on a bond between two like atoms of a non-metal or metalloid to those atoms.", "Electrons between the atoms, as in an electride, count as an atom's unless the density has a maximum there."], "values": {"mean_charges_e": {"Zr": 1.62, "Al": -0.97, "Ge": -1.15, "C": -2.19}, "charges_of_unlike_sites_e": {"Zr1": 1.67, "Zr2": 1.57}, "mean_basin_volumes_Å3": {"Zr": 14.0, "Al": 26.0, "Ge": 24.6, "C": 14.6}}, "structure": {"cell": {"a": 3.331, "c": 14.131}, "sites": [["Zr", "2g", 0, 0, 0.3459], ["Zr", "2h", "1/3", "2/3", 0.1666], ["Al", "1a", 0, 0, 0], ["Ge", "1d", "1/3", "2/3", 0.5], ["C", "2i", "2/3", "1/3", 0.2565]], "relaxed_in": "r²SCAN", "starting_structure": "a calculated one from the Open Quantum Materials Database"}, "ground_state": {"method": "r²SCAN", "program": "our DFT code", "energy_above_hull_meV_per_atom": 84, "magnetic_order": "none"}, "run_times": {"this_property": ["Our DFT code, r²SCAN single point with Bader charges (8 atoms, 900 k-points): 17 s on 4 vCPUs (AMD EPYC)."]}}